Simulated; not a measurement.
{"formula": "BaB2S3O13", "space_group": "Pnma", "property": "spin–orbit splittings at the band edges", "method": {"name": "r²SCAN with spin–orbit coupling", "program": "dft", "known_error": "In our tests on 11 semiconductors with no atom heavier than tellurium, r²SCAN's split-off energies were typically 5% under the measured ones (in Carrier and Wei, arXiv:cond-mat/0403409), while its gaps are usually too narrow, and its spin splittings have had only one test against measurement (Sakano et al., arXiv:1205.3005)."}, "notes": ["The bands, and so the gap, were made self-consistent with spin–orbit coupling, with no atom moved.", "The crystal has an inversion, which with time reversal keeps every level twofold, so no band's spins are split.", "Coordinates of k are in the reciprocal axes of the conventional cell.", "The remaining notes are on the crystal's structure and ground state.", "The gap in r²SCAN is typically 20 to 30% too narrow, by our tests."], "values": {"r²SCAN_gap_without_the_coupling_eV": 7.23, "r²SCAN_gap_with_the_coupling_eV": 7.24, "valence_top_at": "zone-boundary point k = (0, 0.5, 0.5)", "conduction_bottom_at": "Γ", "valence_spin_splitting_meV": 0, "valence_spin_splitting_coefficient_α_eV_Å": 0, "conduction_spin_splitting_meV": 0, "conduction_spin_splitting_coefficient_α_eV_Å": 0}, "structure": {"cell": {"a": 17.283, "b": 12.519, "c": 4.438}, "sites": [["Ba", "4c", 0.2166, 0.25, 0.0256], ["B", "8d", 0.0816, 0.6502, 0.5624], ["S", "4c", 0.0449, 0.25, 0.6381], ["S", "8d", 0.1497, 0.564, 0.0566], ["O", "4c", 0.0473, 0.25, 0.96], ["O", "4c", 0.1218, 0.25, 0.5081], ["O", "4c", 0.3813, 0.25, 0.0319], ["O", "8d", 0.0013, 0.1526, 0.5199], ["O", "8d", 0.0808, 0.6067, 0.8793], ["O", "8d", 0.1215, 0.5654, 0.3826], ["O", "8d", 0.165, 0.0453, 0.9824], ["O", "8d", 0.2152, 0.6356, 0.0225]], "relaxed_in": "r²SCAN", "starting_structure": "a calculated one from the Materials Project"}, "ground_state": {"method": "r²SCAN", "program": "dft", "energy_above_hull_meV_per_atom": 0, "magnetic_order": "none"}, "notes_on_the_results": {"notes": ["Without the coupling, neither edge is a threefold level that lies clear of the other bands, so no split-off energy is given."]}, "run_times": {"this_property": ["r²SCAN+SOC single point with band energies (76 atoms, 12 k-points, with a search for the band edges over many further k-points): 2.0 min on 16 vCPUs (AMD EPYC)."]}}